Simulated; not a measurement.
{"formula": "BaGeSe3", "space_group": "P2_1/c", "property": "electric field gradients and quadrupole couplings", "method": {"name": "r²SCAN+rVV10", "program": "dft", "known_error": "In our tests on 74 crystals, 83 quadrupole couplings of various elements lay typically 10% from the measured ones, and within 25% four times in five, though small ones can be far off."}, "notes": ["The gradients are for atoms at rest. Vzz is the tensor's principal value of largest size. A coupling is the size of eQVzz/h, for the isotope's tabulated quadrupole moment Q (Stone, IAEA, INDC(NDS)-0833, 2021). A site's number counts its element's sites in the structure's order.", "The remaining notes are on the crystal's structure and ground state.", "The gap in r²SCAN+rVV10 is typically 20 to 30% too narrow, by our tests."], "caution": "The crystal's structure or ground state is in some doubt; see the notes after the results.", "values": {"sites": {"Ba1": {"Vzz_1e21_V_per_m2": 6.83, "asymmetry": 0.33, "Vzz_axis": "at 78° to its shortest bond (to Se)", "isotope": "137Ba", "quadrupole_coupling_size_MHz": 39.0, "highest_NQR_line_MHz": 19.8}, "Ba2": {"Vzz_1e21_V_per_m2": 6.52, "asymmetry": 0.37, "Vzz_axis": "at 77° to its shortest bond (to Se)", "isotope": "137Ba", "quadrupole_coupling_size_MHz": 37.2, "highest_NQR_line_MHz": 19.0}, "Ge1": {"Vzz_1e21_V_per_m2": -7.09, "asymmetry": 0.66, "isotope": "73Ge", "quadrupole_coupling_size_MHz": 33.6, "highest_NQR_line_MHz": 5.4}, "Ge2": {"Vzz_1e21_V_per_m2": -7.06, "asymmetry": 0.65, "isotope": "73Ge", "quadrupole_coupling_size_MHz": 33.5, "highest_NQR_line_MHz": 5.38}, "Se1": {"Vzz_1e21_V_per_m2": -35.1, "asymmetry": 0.41}, "Se2": {"Vzz_1e21_V_per_m2": 38.4, "asymmetry": 0.16}, "Se3": {"Vzz_1e21_V_per_m2": 37.0, "asymmetry": 0.04}, "Se4": {"Vzz_1e21_V_per_m2": 36.9, "asymmetry": 0.05}, "Se5": {"Vzz_1e21_V_per_m2": 38.6, "asymmetry": 0.15}, "Se6": {"Vzz_1e21_V_per_m2": -35.2, "asymmetry": 0.41}}}, "structure": {"cell": {"a": 15.626, "b": 6.057, "c": 13.96, "beta": 116.18}, "sites": [["Ba", "4e", 0.136, 0.2391, 0.1087], ["Ba", "4e", 0.3633, 0.7447, 0.4726], ["Ge", "4e", 0.0749, 0.6465, 0.3054], ["Ge", "4e", 0.4254, 0.15, 0.7323], ["Se", "4e", 0.0839, 0.2522, 0.8213], ["Se", "4e", 0.1056, 0.7474, 0.4785], ["Se", "4e", 0.1822, 0.7364, 0.2383], ["Se", "4e", 0.3191, 0.2406, 0.5589], ["Se", "4e", 0.3955, 0.2497, 0.8757], ["Se", "4e", 0.4157, 0.7489, 0.2373]], "relaxed_in": "r²SCAN+rVV10", "starting_structure": "a guess, made by putting other elements into another crystal's structure, and relaxing or resizing it with learned potentials"}, "ground_state": {"method": "r²SCAN+rVV10", "program": "dft", "energy_above_hull_meV_per_atom": 0, "magnetic_order": "none"}, "notes_on_the_results": {"notes": ["The remaining notes are on the crystal's structure and ground state.", "Learned potentials relaxed some other structures of this formula and put them higher, and DFT didn't calculate them, so one may still be lower."]}, "run_times": {"this_property": ["r²SCAN+rVV10 single point with electric field gradients (40 atoms, 36 k-points): 58 s on 16 vCPUs (Intel Xeon)."]}}